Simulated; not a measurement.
{"formula": "PbAlIrO6", "space_group": "P-31c", "property": "electric field gradients and quadrupole couplings", "method": {"name": "r²SCAN", "program": "dft", "known_error": "These runs use the DFT code's usual PAW data, as the ground state did."}, "notes": ["The gradients are for atoms at rest. Vzz is the tensor's principal value of largest size. A coupling is the size of eQVzz/h, for the isotope's tabulated quadrupole moment Q (Stone, IAEA, INDC(NDS)-0833, 2021).", "Spin–orbit coupling is left out, which can move the gradients at and beside Pb and Ir. In our tests it moved some heavy elements' by next to nothing, and Bi's in Bi₂Se₃ by over half.", "We haven't compared a gradient at Pb with measurement, so the known error doesn't cover it.", "The gradients are those of the magnetic state, whose order, uneven filling of the orbitals or slight distortion can give a site a gradient or an asymmetry that the structure's symmetry forbids. Where it makes a site's atoms differ, the largest is given. An NQR line leaves out the hyperfine field of that order, which would split it.", "The gradient at Ir depends on how its open d shell is filled, which spin–orbit coupling, left out here, can change. In our tests on four salts of Fe with nearly degenerate d orbitals, the splittings were mostly 1.6 to 3 times too large.", "The remaining notes are on the crystal's structure and ground state.", "Without a U, r²SCAN can turn an insulating oxide or halide with moments into a metal.", "The magnetic orders were compared without spin–orbit coupling, which is strong on Ir, and can change which is lowest.", "r²SCAN can give a metal moments that are too large, or that the real one lacks, and can choose the wrong order."], "caution": "Some of these results are doubtful; see the notes after them.", "values": {"sites": {"Pb": {"Vzz_1e21_V_per_m2": -6.81, "asymmetry": 0.0}, "Al": {"Vzz_1e21_V_per_m2": 0.41, "asymmetry": 0.0, "isotope": "27Al", "quadrupole_coupling_size_MHz": 1.47, "highest_NQR_line_MHz": 0.44}, "Ir": {"Vzz_1e21_V_per_m2": 12.2, "asymmetry": 0.0, "Vzz_axis": "along c", "isotope": "191Ir", "quadrupole_coupling_size_MHz": 240, "highest_NQR_line_MHz": 120}, "O": {"Vzz_1e21_V_per_m2": 8.43, "asymmetry": 0.73, "isotope": "17O", "quadrupole_coupling_size_MHz": 5.22, "highest_NQR_line_MHz": 1.44}}}, "structure": {"cell": {"a": 5.049, "c": 9.251}, "sites": [["Pb", "2b", 0, 0, 0], ["Al", "2c", "1/3", "2/3", 0.25], ["Ir", "2d", "2/3", "1/3", 0.25], ["O", "12i", 0.0071, 0.3683, 0.1374]], "relaxed_in": "r²SCAN", "starting_structure": "a calculated one from the Alexandria database"}, "ground_state": {"method": "r²SCAN", "program": "dft", "energy_above_hull_meV_per_atom": 56, "magnetic_order": "antiferromagnetic"}, "notes_on_the_results": {"notes": ["By Löwdin's projections in the DFT code, Ir's d orbitals hold 6.72 electrons, and dxy + dx²−y² − (dxz + dyz)/2 − dz² is +0.05, with z along the axis of Vzz. These counts move charge from anions to cations, so they compare only between sites with like neighbours, and to about 0.03 electron. A positive imbalance makes Vzz more positive, but uneven p orbitals, which aren't counted, often outweigh it.", "The gradient at Ir is less sure than the known error says.", "At Pb, Al and O, a coarser mesh of k-points may change the gradient by up to a quarter, or by 0.04 × 10²¹ V/m² where it is small.", "The remaining notes are on the crystal's structure and ground state.", "The Ir ions lie on a symmetry axis and, by a rough count from the net moment, may have their d level partly filled, and no run started from a Jahn–Teller distortion that alternates from ion to ion. So r²SCAN could have missed a gap that needs such a distortion, or an order of the orbitals or charges.", "We don't give the band gap with spin–orbit coupling, which is in doubt."]}, "run_times": {"this_property": ["r²SCAN single point with electric field gradients (18 atoms, 1,183 k-points, spin-polarised): 40 s on 16 vCPUs (Intel Xeon).", "r²SCAN single point with electric field gradients on a coarser k-mesh as a check (18 atoms, 600 k-points, spin-polarised): 4.2 min on 4 vCPUs (Intel Xeon).", "r²SCAN single point (18 atoms, 600 k-points, spin-polarised): 68 s on 16 vCPUs (Intel Xeon).", "Together these used 45 vCPU-minutes."]}}